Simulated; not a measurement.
{"formula": "RbZn4AsP2", "space_group": "P4/mmm", "property": "refractive index and optical absorption", "method": {"name": "r²SCAN by independent particles, moved to HSE06's gap, without excitons, local fields, phonons or spin–orbit coupling", "program": "dft", "known_error": "In our tests on 54 crystals with direct gaps over 1.2 eV, it missed the refractive index measured below the gap by 3% on average, while Abbe numbers were about a quarter too high, and absorption near the edge was often only half the measured."}, "notes": ["The onsets share the error of HSE06's gap. In our tests on 150 semiconductors to which it gave 1 to 4 eV, HSE06 missed the measured gap by 0.3 eV on average, and was up to about 1 eV too narrow in ionic ones."], "caution": "Some of these results are doubtful; see the notes after them.", "structure": {"cell": {"a": 4.069, "c": 10.285}, "sites": [["Rb", "1a", 0, 0, 0], ["Zn", "4i", 0, 0.5, 0.3383], ["As", "1b", 0, 0, 0.5], ["P", "2h", 0.5, 0.5, 0.2143]], "relaxed_in": "r²SCAN", "starting_structure": "a calculated one, made by putting other elements into a structure from the Materials Project or the Crystallography Open Database and relaxing it with the learned potential PET-OMat"}, "values": {"refractive_index_at_long_wavelengths": 3.04, "electronic_permittivity": 9.23, "refractive_index_at_589_nm": 3.46, "refractive_index_at_589_nm_by_polarisation": {"across c": 3.51, "along c": 3.37}, "birefringence_at_long_wavelengths": 0.097, "birefringence_at_589_nm": 0.141, "abbe_number": null, "onset_of_direct_absorption_at_1_per_μm_eV": 2.21, "onset_above_band_gap_eV": 1.18, "onset_of_direct_absorption_at_10_per_μm_eV": 2.79, "direct_absorption_at_589_nm_per_μm": 0.54, "efficiency_of_an_ideal_solar_cell_0.5_μm_thick_by_direct_absorption_percent": 14.7}, "ground_state": {"method": "r²SCAN", "program": "dft", "energy_above_hull_meV_per_atom": 12, "magnetic_order": "none"}, "notes_on_the_results": {"notes": ["Every transition is moved up by 0.46 eV, which makes the least direct gap 1.03 eV, as in HSE06. That is also its band gap.", "The transition across r²SCAN's least direct gap, at Γ, is weak: its Kane energy 2|p|²/m is 0.14 eV, as a mean over polarisations (0.21 across c and 0.00 along c). That is summed over the 2 transitions within about 0.03 eV of the lowest. The first transition at that point whose mean Kane energy is 1 eV or more lies 1.14 eV higher.", "Direct absorption that is under 1 per μm, but can still matter in a thick piece, begins at the least direct gap of 1.03 eV.", "Some polarisation reaches 1 per μm at 2.17 eV, and at 2.33 eV all of them do, a spread of 0.16 eV. By axis, it is first reached at 2.17 eV across c and 2.33 eV along c.", "Up to 8 eV, the mean ε₂, smoothed by 0.1 eV, has a peak of 22 at 4.8 eV.", "Light of 589 nm lies above the direct gap, so the index there is the real part of a complex one, which we haven't tested and which can change fast with the wavelength. The mean index rises by 0.4336 from 656 to 486 nm, for an Abbe number of 5.7, which doesn't count, since the crystal absorbs at or near those wavelengths.", "Sunlight (AM1.5G) offers 46.8 mA/cm² above the band gap of 1.03 eV, of which a film 500 nm thick on a mirror, with no reflection at its front, absorbs 22.2. With only the radiative loss of a perfect absorber with that gap, a film's efficiency would be 14.7%.", "Spin–orbit coupling, which is left out, narrows the band gap by 0.05 eV, and may move the onsets by as much.", "The remaining notes are on the crystal's structure and ground state.", "Another structure of this formula, one from our own calculations in space group P4mm, lies 11 meV per atom below the crystal.", "At its size, the gap in r²SCAN is typically 20 to 40% too narrow, by our tests, and can be under half the real one."]}, "run_times": {"this_property": ["HSE06 single point with band energies (8 atoms, 147 k-points, bands at 3 k-points): 19 s on 16 vCPUs (Intel Xeon).", "r²SCAN single point with independent-particle optics (8 atoms, 196 k-points, 98-point k-mesh for the optics, 74 bands, k·p interpolation between the k-points): 54 s on 4 vCPUs (Intel Xeon).", "r²SCAN single point with independent-particle optics (8 atoms, 196 k-points, 1 k-point for the optics, 12 empty bands): 19 s on 4 vCPUs (Intel Xeon).", "Together these used 9.9 vCPU-minutes."]}}